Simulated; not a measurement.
{"formula": "SrPdTe", "space_group": "I4_1md", "property": "spin–orbit splittings at the band edges", "method": {"name": "r²SCAN with spin–orbit coupling", "program": "dft", "known_error": "In our tests on 11 semiconductors with no atom heavier than tellurium, r²SCAN's split-off energies were typically 5% under the measured ones (in Carrier and Wei, arXiv:cond-mat/0403409), while its gaps are usually too narrow, and its spin splittings have had only one test against measurement (Sakano et al., arXiv:1205.3005)."}, "notes": ["The bands, and so the gap, were made self-consistent with spin–orbit coupling, with no atom moved.", "Coordinates of k are in the reciprocal axes of the conventional cell.", "The remaining notes are on the crystal's structure and ground state.", "Without spin–orbit coupling, a narrow gap in r²SCAN+rVV10 of a compound of Sb, Te, Hg or Tl can be too wide as well as too narrow."], "caution": "Some of these results are doubtful; see the notes after them.", "values": {"r²SCAN_gap_without_the_coupling_eV": 0.25, "r²SCAN_gap_with_the_coupling_eV": 0.21, "valence_top_at": "near k = (0.37, 0, 0.99)", "conduction_bottom_at": "near k = (0.49, 0.49, 0)", "valence_spin_splitting_meV": 46, "conduction_spin_splitting_meV": 21, "conduction_spin_splitting_coefficient_α_eV_Å": 0.39}, "structure": {"cell": {"a": 4.452, "c": 16.213}, "sites": [["Sr", "4a", 0, 0, 0], ["Pd", "4a", 0, 0, 0.4223], ["Te", "4a", 0, 0, 0.5851]], "relaxed_in": "r²SCAN+rVV10", "starting_structure": "a calculated one from the Alexandria database"}, "ground_state": {"method": "r²SCAN+rVV10", "program": "dft", "energy_above_hull_meV_per_atom": 104, "magnetic_order": "none"}, "notes_on_the_results": {"notes": ["r²SCAN's gap with the coupling, 0.21 eV, is well under HSE06's with spin–orbit coupling, 0.55, which can make the spin splittings many times too large.", "Without the coupling, neither edge is a threefold level that lies clear of the other bands, so no split-off energy is given.", "Spins at the valence edge: the band's two branches lie 46 meV apart. The edge is a valley away from the k-points at which time reversal makes them meet, so it has no linear coefficient. Of such points the band comes nearest to the edge at the zone-boundary point k = (0.5, 0, 0.5), 169 meV lower, near which its branches part by 2αk, with α of 0.14 eV Å roughly along [2 0 −1], 0.09 along [0 1 0], and next to nothing at right angles to both.", "Spins at the conduction edge: the band's two branches lie 21 meV apart. The edge lies 0.028 Å⁻¹ from the zone-boundary point k = (0.5, 0.5, 0), where time reversal makes them meet, and 4.5 meV lower than the band there. Near that point they part by 2αk, with a linear coefficient α of 0.39 eV Å along [1 1 0] and next to nothing across it. The spins keep mostly to one axis, along [1 −1 0]. Their component along it makes up 100% of their squared length, with each direction of k weighted by its splitting squared. The points that are equivalent to it, or nearly, have other axes, and over them all the share is 50%. Rashba's pattern makes up 50% of the spins' squared length, with the same weights.", "The remaining notes are on the crystal's structure and ground state.", "Another structure of this formula, one from Alexandria in space group P6_3/mmc, lies 36 meV per atom below the crystal."]}, "run_times": {"this_property": ["r²SCAN single point, 2 runs (6 atoms): 11 s (75 k-points) and 20 s (243 k-points) on 4 vCPUs (Intel Xeon).", "r²SCAN single point with band energies, 4 runs (6 atoms, 147 k-points): from 10 s to 20 s (both of those: bands at 15 k-points) on 4 vCPUs, summing to 65 s.", "r²SCAN+SOC single point with band energies (6 atoms, 100 k-points, with a search for the band edges over many further k-points): 17 s on 16 vCPUs (AMD EPYC).", "Together these used 11 vCPU-minutes."]}}